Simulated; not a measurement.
{"formula": "CdSb2", "space_group": "P4_32_12", "property": "orbital make-up of the electronic states", "method": {"name": "r²SCAN+rVV10, with Löwdin's projections of the states", "program": "our DFT code", "known_error": "In our tests on 61 crystals, our DFT code and VASP agreed within 0.05 eV on a centre and 1 point on a share nine times in ten, but another choice of orbitals often changes a share by 10 to 60% of itself, and typically moves a centre by 0.1 eV, or by 0.3 for an early metal's d and 0.7 for a metal's p."}, "notes": ["Our DFT code projects the states on free atoms' orbitals, made orthogonal by Löwdin's method, and our own script averages over energy, so counts and shares are approximate.", "A shell's centre is the mean energy of the middle 80% of its filled states, over all its element's atoms, and its marks are the means around their 10% and 90% points. Its count includes its share of the bonds, so a formally empty shell has one too.", "In our tests against measurement (in arXiv:1505.05245 and arXiv:2007.11150), r²SCAN put the d states of Zn and Cd 1.6 to 3.2 eV too high.", "Energies are from the valence-band top, and states are counted down to −17 eV. A shell may have gaps between its marks, so its centre is a mean and needn't be a level. Weight in a distant band can pull a mark far out, and the centre too.", "The shares of the highest filled and the lowest empty state are means over any states that are degenerate with them. Those within 0.3 eV can differ, since a flatter band nearby can outweigh that state.", "The rest of the states lies in shells that aren't named, such as most elements' outer s, or in no orbital, as between the atoms. Most metals' empty p shells aren't projected on, so their neighbours' counts and shares take in part of that weight.", "These states are calculated without spin–orbit coupling, which would split Sb 5p.", "The remaining notes are on the crystal's structure and ground state.", "Without spin–orbit coupling, a narrow gap in r²SCAN+rVV10 of a compound of Sb, Te, Hg or Tl can be too wide as well as too narrow."], "structure": {"cell": {"a": 6.173, "c": 22.24}, "sites": [["Cd", "8b", 0.1441, 0.3603, 0.3009], ["Sb", "8b", 0.0087, 0.0204, 0.377], ["Sb", "8b", 0.1718, 0.3098, 0.804]], "relaxed_in": "r²SCAN+rVV10", "starting_structure": "a guess, made by putting other elements into another crystal's structure, and relaxing or resizing it with learned potentials"}, "values": {"filled_shells": {"Cd 4d": {"electrons_per_atom": 10.0, "centre_eV": -8.58, "lower_mark_eV": -9.0, "upper_mark_eV": -8.1}, "Sb 5s": {"electrons_per_atom": 1.7, "centre_eV": -9.09, "lower_mark_eV": -11.1, "upper_mark_eV": -4.8}, "Sb 5p": {"electrons_per_atom": 3.7, "centre_eV": -2.32, "lower_mark_eV": -6.1, "upper_mark_eV": -0.5}}, "shares_within_0.3_eV_of_the_valence_band_top_percent": {"Sb 5p": 89, "Cd 4d": 2, "Sb 5s": 2, "the rest": 8}, "shares_within_0.3_eV_of_the_conduction_band_bottom_percent": {"Sb 5p": 64, "Sb 5s": 17, "Cd 4d": 1, "the rest": 19}, "shares_of_the_highest_filled_state_percent": {"Sb 5p": 89, "Cd 4d": 2, "Sb 5s": 2, "the rest": 7}, "shares_of_the_lowest_empty_state_percent": {"Sb 5p": 43, "Sb 5s": 27, "the rest": 30}}, "ground_state": {"method": "r²SCAN+rVV10", "program": "our DFT code", "energy_above_hull_meV_per_atom": 37, "magnetic_order": "none"}, "notes_on_the_results": {"notes": ["The remaining notes are on the crystal's structure and ground state.", "Another structure of this formula, one built by analogy with a form of CdAs₂, in space group I4_122, lies 17 meV per atom below the crystal."]}, "run_times": {"this_property": ["Our DFT code, r²SCAN+rVV10 single point with density of states (24 atoms, 48 k-points, 243-point k-mesh for the density of states): 2.2 min on 16 vCPUs (AMD EPYC)."]}}